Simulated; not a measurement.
{"formula": "La6Bi3As2Te", "space_group": "C2/m", "property": "plasma frequency and Fermi velocity", "method": {"name": "r²SCAN+rVV10", "program": "The DFT code and BoltzTraP2 26.3.1", "known_error": "In our tests on 28 metals, its plasma frequencies missed the measured ones by 13% in the median and were mostly too high, most of all in the magnets Fe and FeSn, at 1.7 and 2.6 times the measured."}, "notes": ["BoltzTraP2 interpolated the bands from 168 irreducible k-points. The sums over the Fermi surface are at 300 K, without spin–orbit coupling. The plasma frequency is Drude's, unscreened. All electrons are taken to have one mean free path λ, which isn't calculated. Correlations that make electrons heavier are left out."], "values": {"plasma_frequency_eV": 2.51, "rms_fermi_velocity_1e5_m_per_s": 5.8, "resistivity_times_mean_free_path_1e-16_ohm_m2": 46.4, "lowest_plasma_frequency_eV": 2.17, "highest_plasma_frequency_eV": 2.76, "resistivity_times_mean_free_path_along_best_axis_1e-16_ohm_m2": 39.8, "resistivity_times_mean_free_path_along_worst_axis_1e-16_ohm_m2": 59.0}, "structure": {"cell": {"a": 19.846, "b": 4.547, "c": 9.143, "beta": 103.24}, "sites": [["La", "4i", 0.1697, 0, 0.5995], ["La", "4i", 0.1714, 0, 0.073], ["La", "4i", 0.4929, 0, 0.2434], ["Bi", "2a", 0, 0, 0], ["Bi", "4i", 0.3369, 0, 0.6669], ["As", "4i", 0.3325, 0, 0.1662], ["Te", "2c", 0, 0, 0.5]], "relaxed_in": "r²SCAN+rVV10", "starting_structure": "a calculated one from the Alexandria database"}, "ground_state": {"method": "r²SCAN+rVV10", "program": "dft", "energy_above_hull_meV_per_atom": 26, "magnetic_order": "none"}, "notes_on_the_results": {"notes": ["The plasma frequency is 2.76 eV along b, 2.57 at 3° from the normal to the ab plane and 2.17 at 3° from a, with a root mean square of 2.51. On their own k-mesh, these sums have 0.24 states per eV and atom at the Fermi level.", "The resistivity times λ is 39.8 × 10⁻¹⁶ Ω m² along b, 44.3 at 6° from the normal to the ab plane and 59.0 at 6° from a, with a harmonic mean of 46.4."]}, "run_times": {"this_property": ["r²SCAN+rVV10 single point with band energies, 3 runs (12 atoms, 135 k-points): from 19 s (bands at 58 k-points) to 62 s (bands at 320 k-points) on 16 vCPUs (AMD EPYC), summing to 1.7 min.", "BoltzTraP2, band interpolation and Boltzmann transport, 2 runs (12 atoms): 3 s (3 bands, 58 irreducible k-points) and 3 s (2 bands, 168 irreducible k-points) on 4 vCPUs (AMD EPYC).", "Together these used 28 vCPU-minutes."]}}